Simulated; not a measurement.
{"formula": "Ru5PdGa6", "space_group": "Immm", "property": "optical response and colour of a metal", "method": {"name": "r²SCAN", "program": "dft", "known_error": "In our tests on 21 metals, its reflectance near 633 nm missed the measured one by 4 percentage points in the median, but by 19 to 28 in copper, TiN and AuAl₂, and in an earlier test by 38 in VN."}, "notes": ["The spectrum is that of independent particles, without local fields or spin–orbit coupling. The free electrons' damping isn't calculated, but taken as 0.1 eV. The transitions between bands are smeared by 0.1 eV, and their lifetimes, which would smooth peaks and dips, are left out.", "A reflectance is a flat surface's at normal incidence, and the colour is that of its mirror reflection in daylight. They and ε are means over polarisations. The film is free-standing and has that mean ε, and the sunlight is AM1.5G. The sphere is far smaller than the wavelength, and a value for a range is a mean over photon energy. The dip is the lowest clear local minimum from 390 to 750 nm, and its place is only rough.", "The lowest plasmon is taken as the first energy at which ε₁ rises through zero with an ε₂ under 2, or under 5 if that zero is sharp. The strongest peak of energy loss can lie far higher. Over 8 eV ε₁ often grazes zero, so the plasmon can be many eV wide, and another zero could have counted. Its energy hasn't been tested against measurement."], "structure": {"cell": {"a": 4.247, "b": 6.026, "c": 12.739}, "sites": [["Ru", "2a", 0, 0, 0], ["Ru", "4i", 0, 0, 0.3417], ["Ru", "4j", 0.5, 0, 0.1695], ["Pd", "2d", 0.5, 0, 0.5], ["Ga", "4h", 0, 0.2628, 0.5], ["Ga", "8l", 0, 0.2435, 0.1703]], "relaxed_in": "r²SCAN", "starting_structure": "a calculated one from the Alexandria database"}, "values": {"unscreened_plasma_energy_of_free_electrons_eV": 5.03, "least_unscreened_plasma_energy_over_polarisations_eV": 4.48, "polarisation_of_plasmon_and_onset": "along a", "lowest_plasmon_eV": 19.58, "interband_onset_eV": null, "reflectance_percent": {"450 nm": 43, "550 nm": 44, "633 nm": 38, "650 nm": 38}, "permittivity_at_633_nm": {"ε1": 4.9, "ε2": 11}, "dip_in_reflectance": {"wavelength_nm": 670, "reflectance_percent": 37}, "interband_ε2": {"0.5 eV": 71, "0.75 eV": 27, "1 eV": 15, "1.25 eV": 10, "1.5 eV": 8.4, "2 eV": 11, "3 eV": 12, "5 eV": 6.2}, "colour_CIELAB": {"L*": 71, "a*": -4, "b*": -1, "C*": 4}, "sunlight_absorbed_by_an_opaque_piece_percent": 44, "daylight_through_a_10_nm_film_percent": 32, "width_of_hyperbolic_range_eV": 0.0, "absorption_of_a_small_sphere_in_water_um2_per_um3": {"400 to 700 nm": 16, "700 to 1350 nm": 10}, "mean_interband_ε2_from_800_to_2500_nm": 21}, "ground_state": {"method": "r²SCAN", "program": "dft", "energy_above_hull_meV_per_atom": 1, "magnetic_order": "none"}, "notes_on_the_results": {"notes": ["The free electrons' plasma energy is 5.03 eV (5.6 along a, 4.9 along b and 4.5 along c). The plasmon is given for light polarised along a, where the crystal conducts best. That polarisation's ε₁ first rises through zero at 1.67 eV, but with an ε₂ of 8.3 that is too damped to count as a plasmon. The lowest zero that is sharp, or has little loss, is the plasmon at 19.58 eV.", "Up to 8 eV, the mean ε₂ of the transitions between bands has local peaks of 14 at 2.4 eV and 11 at 7.3 eV. For light polarised along a, the ε₂ of the transitions between bands is already over 1 at 0.3 eV, the lowest energy that is looked at, so no onset is given. A clear window, in which it stays under 1 just above the plasmon, is looked for only where the plasmon lies under 5 eV.", "Between 0.5 and 5 eV, a small sphere of it in water absorbs with its most prominent peak at 4.94 eV, where its cross-section for each volume is 54 μm² per μm³ and ε is 0.88 + 6.9i for the polarisation that absorbs most. The sphere's plasmon needs ε₁ near −3.5 and a small ε₂.", "From 3.65 eV to 3.83 eV, ε₁ is negative for one polarisation and positive for another, and that is the widest of several such stretches. But to count as hyperbolic it has to be larger in size than ε₂ in both, and no such range is 0.05 eV wide. Within that stretch it comes nearest at 3.72 eV, where ε is −0.53 + 11i along a, 2.8 + 9.6i along b and 2.0 + 11i along c."]}, "run_times": {"this_property": ["r²SCAN single point with independent-particle optics (12 atoms, 432 k-points, 172 bands, k·p interpolation between the k-points): 4.4 min on 4 vCPUs (AMD EPYC)."]}}